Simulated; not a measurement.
{"formula": "Ba6RhPdAg2", "space_group": "P2_1/c", "property": "orbital make-up of the electronic states", "method": {"name": "r²SCAN, with Löwdin's projections of the states", "program": "our DFT code", "known_error": "In our tests on 61 crystals, our DFT code and VASP agreed within 0.05 eV on a centre and 1 point on a share nine times in ten, but another choice of orbitals often changes a share by 10 to 60% of itself, and typically moves a centre by 0.1 eV, or by 0.3 for an early metal's d and 0.7 for a metal's p."}, "notes": ["Our DFT code projects the states on free atoms' orbitals, made orthogonal by Löwdin's method, and our own script averages over energy, so counts and shares are approximate.", "A shell's centre is the mean energy of the middle 80% of its filled states, over all its element's atoms, and its marks are the means around their 10% and 90% points. Its count includes its share of the bonds, so a formally empty shell has one too.", "Energies are from the Fermi level, and states are counted down to −12 eV, or −17 for Ba 5p. A shell may have gaps between its marks, so its centre is a mean and needn't be a level. Weight in a distant band can pull a mark far out, and the centre too.", "Densities of states are of both spins, and are converged to about 5%, except beside narrow peaks and in dips. Those at the Fermi level are averaged over about 0.1 eV, so beside a steep edge they take in its tail.", "The rest of the states lies in shells that aren't named, such as most elements' outer s, or in no orbital, as between the atoms. Most metals' empty p shells aren't projected on, so their neighbours' counts and shares take in part of that weight.", "The empty d shell of Ba is projected on for the shares, and not for the counts.", "The d shell of Ba is wide enough to take in part of the neighbours' states, so its weight at the Fermi level can be too high.", "These states are calculated without spin–orbit coupling, which would split Ba 5p."], "values": {"filled_shells": {"Ba 5p": {"electrons_per_atom": 6.0, "centre_eV": -14.18, "lower_mark_eV": -14.4, "upper_mark_eV": -14.0}, "Rh 4d": {"electrons_per_atom": 9.1, "centre_eV": -1.8, "lower_mark_eV": -2.0, "upper_mark_eV": -1.5}, "Pd 4d": {"electrons_per_atom": 9.7, "centre_eV": -2.83, "lower_mark_eV": -2.9, "upper_mark_eV": -2.7}, "Ag 4d": {"electrons_per_atom": 9.9, "centre_eV": -4.83, "lower_mark_eV": -4.9, "upper_mark_eV": -4.8}}, "states_at_the_fermi_level_per_eV_per_atom": 0.73, "mean_states_per_eV_per_atom_in_ranges_from_the_fermi_level": {"−1.5 to 0 eV": 0.5, "−0.3 to 0 eV": 0.63, "0 to 0.3 eV": 0.7, "0 to 1.5 eV": 1.12}, "shares_at_the_fermi_level_percent": {"Ba 5d": 64, "Rh 4d": 2, "Pd 4d": 1, "the rest": 33}, "states_at_the_fermi_level_per_eV_per_atom_of_its_element": {"Ba 5d": 0.78, "Rh 4d": 0.15, "Pd 4d": 0.067, "Ag 4d": 0.017}}, "structure": {"cell": {"a": 7.86, "b": 8.734, "c": 13.97, "beta": 123.37}, "sites": [["Ba", "4e", 0.1177, 0.0388, 0.2456], ["Ba", "4e", 0.2325, 0.6914, 0.0616], ["Ba", "4e", 0.3773, 0.1791, 0.059], ["Rh", "2a", 0, 0, 0], ["Pd", "2d", 0.5, 0, 0.5], ["Ag", "4e", 0.2986, 0.1027, 0.7515]], "relaxed_in": "r²SCAN", "starting_structure": "a calculated one from the Alexandria database"}, "ground_state": {"method": "r²SCAN", "program": "our DFT code", "energy_above_hull_meV_per_atom": 29, "magnetic_order": "none"}, "notes_on_the_results": {"notes": ["Within 1.5 eV of the Fermi level the density of states, per eV and atom and averaged over about 0.1 eV, is highest (1.78) at +1.45 eV. Within 1.5 eV of the Fermi level it is lowest (0.14) at −0.95 eV."]}, "run_times": {"this_property": ["Our DFT code, r²SCAN single point with density of states, 2 runs (20 atoms, 60 k-points, 432-point k-mesh for the density of states): 2.1 to 2.6 min each on 16 vCPUs (AMD EPYC).", "Of these, the runs added for the analysis of the shells (methods run: r²SCAN) used 41 vCPU-minutes.", "Of these, the runs added for the analysis of the Fermi level (methods run: r²SCAN) used 34 vCPU-minutes.", "A calculation may also rest on runs that weren't added for it."]}}